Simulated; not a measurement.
{"series": "Interstitial H at the dislocations of GaN", "what_changes": "the dislocation", "about": "These values are gathered from the members' own records, and the series may have further members that aren't given here. A pair of members is compared in the methods that have both. The methods disagree on it if two put it in opposite orders, each by more than any stated margin, and it's otherwise too close to tell if one is within that margin. Signs are counted likewise. A percentage is null where the mean size is within the margin. Agreement between methods doesn't show that they're right.", "quantities": [{"quantity": "the binding energy at the best place found, with the Fermi level at mid-gap unless a note says otherwise, in eV (positive for attraction)", "methods_and_checks": ["Plane-wave PAW DFT, on periodic arrays of dislocations 1 to 4 nm apart. r²SCAN relaxed the structures, and the other methods are single points. This kind of calculation missed its small check against measurements. In Si, r²SCAN binds neutral O 44% and neutral B 90% more strongly than measured, and neutral Au 53% more weakly, though measurements average over sites. A weaker check of sites, mostly against images of nitride alloys, passed with 9 of 10: in eight cases in GaN, AlN and diamond (four from one experiment) r²SCAN puts the solute on the observed side of the core, as its size alone would, and in GaN it picks the dislocation that gathers more Al, but not the one that gathers more Mg. Binding energies in other hosts, and the charge levels, are unchecked."], "members": [{"member": "perfect basal screw dislocation (shuffle set)", "note": "Its charge is +1 at the core and +1 in the perfect crystal.", "r²SCAN": 1.55, "HSE06": 1.58, "dielectric-dependent r²SCAN hybrid": 1.69}, {"member": "threading edge (a-type) dislocation (5/7 ring)", "note": "Its charge is 0 at the core and +1 in the perfect crystal. Its Fermi level is 51% of the way up the gap.", "r²SCAN": 2.68, "HSE06": 2.45, "dielectric-dependent r²SCAN hybrid": 2.71}, {"member": "threading edge (a-type) dislocation (8 ring)", "note": "Its charge is +1 at the core and +1 in the perfect crystal. Its record lists doubts.", "r²SCAN": 2.57, "HSE06": 2.6, "dielectric-dependent r²SCAN hybrid": 2.59}, {"member": "threading screw (c-type) dislocation", "note": "Its charge is +1 at the core and +1 in the perfect crystal.", "r²SCAN": 2.07, "HSE06": 2.1, "dielectric-dependent r²SCAN hybrid": 2.19}, {"member": "threading mixed (a+c) dislocation", "note": "Its charge is +1 at the core and +1 in the perfect crystal. Its record lists doubts.", "r²SCAN": 2.32, "HSE06": 2.39, "dielectric-dependent r²SCAN hybrid": 2.51}], "agreement": {"margin": 0.03, "all methods": {"on_each_member's_sign": {"agree": 5, "disagree": 0}, "on_each_pair's_order": {"agree": 9, "disagree": 1}}, "HSE06 against r²SCAN": {"on_each_member's_sign": {"agree": 5, "disagree": 0}, "on_each_pair's_order": {"agree": 9, "disagree": 1}, "mean_difference": -0.014, "mean_absolute_difference_as_percent_of_the_mean_size": 3.5, "mean_absolute_difference_in_changes_between_members_as_percent_of_their_mean_size": 21.7}, "dielectric-dependent r²SCAN hybrid against r²SCAN": {"on_each_member's_sign": {"agree": 5, "disagree": 0}, "on_each_pair's_order": {"agree": 10, "disagree": 0}, "mean_difference": 0.1, "mean_absolute_difference_as_percent_of_the_mean_size": 4.5, "mean_absolute_difference_in_changes_between_members_as_percent_of_their_mean_size": 16.3}}}]}